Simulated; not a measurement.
{"formula": "ReB2", "space_group": "P6_3/mmc", "property": "sound speeds, the Debye temperature, and rough estimates of the thermal conductivity", "method": {"name": "Christoffel's equation for sound, starting from the crystal as relaxed in RPBE", "program": "dft", "run_in": "RPBE", "by_quantity": ["Debye temperature, longitudinal speed of sound, transverse speed of sound: RPBE, from the elastic constants"], "in_general": "The elastic constants, from strained cells in the ground state's own method, give the speeds and the Debye temperature. Cahill's model gives the conductivity of a glass, and Slack's formula a rough one for the crystal, with no scattering calculated and the anharmonicity guessed from Poisson's ratio. In our test on 51 measured crystals, with r²SCAN's elastic constants, Slack's was typically off by a factor of 2.6, either way. The ground state's own program gives the stresses. Our own scripts fit the elastic constants to them, and apply the published formulas."}, "values": {"longitudinal_sound_speed_of_a_polycrystal_in_km/s": 7.43, "shear_sound_speed_of_a_polycrystal_in_km/s": 4.64, "Debye_mean_of_the_sound_speeds_in_km/s": 5.08, "highest_sound_speed_in_any_direction_in_km/s": 8.95, "lowest_sound_speed_in_any_direction_in_km/s": 4.35, "acoustic_impedance_of_a_polycrystal_in_MRayl": 92.1, "Debye_temperature_from_the_elastic_constants_in_K": 720, "least_lattice_thermal_conductivity_at_300_K_by_Cahill's_model_in_W/(m_K)": 1.57, "lattice_thermal_conductivity_at_300_K_by_Slack's_formula_in_W/(m_K)": null}, "structure": {"cell": {"a": 2.924, "c": 7.52}, "sites": [["Re", "2c", "1/3", "2/3", 0.25], ["B", "4f", "1/3", "2/3", 0.5478]], "relaxed_in": "RPBE", "starting_structure": "a measured one from the Crystallography Open Database"}, "notes_on_the_results": {"notes": ["Sound, from the elastic constants by the DFT code's RPBE: in a polycrystal 7.43 km/s lengthwise and 4.64 in shear, from a bulk modulus of 329 GPa, a shear modulus of 267 GPa and a density of 12.40 g/cm³. Its acoustic impedance is 92.1 MRayl.", "The three waves' speeds in km/s are 7.07, 4.53 and 4.35 along a; 8.95, 4.53 and 4.53 along c. Over all directions they range from 4.35 to 8.95.", "Debye temperature: 720 K, from a mean speed of 5.08 km/s, which is over the single crystal's directions and weights the slowest waves most.", "Cahill's model gives 1.57 W/(m K) at 300 K for the conductivity that its lattice would have as a glass, which is roughly the least that it could have.", "In RPBE it is a metal, whose electrons carry and scatter heat, so Slack's estimate is left out."]}, "run_times": {"this_calculation": ["RPBE relaxation in a fixed cell for the elastic constants, 4 runs (6 atoms, 4,761 k-points): from 3 s (3 steps) to 15 s (4 steps) on 16 vCPUs, summing to 38 s."]}}